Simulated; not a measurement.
{"formula": "Cr5Ge3", "space_group": "I4/mcm", "property": "magnetic ground state among collinear orders", "method": {"name": "r²SCAN", "program": "dft", "known_error": "On metals of V to Ni other than oxides and halides in our tests, it told rightly whether a magnet has a net moment or is an antiferromagnet in 82 of 96, made strong magnets' net moments 14% too large on average, and gave moments to 13 of 22 that have no magnetic order."}, "notes": ["The moments are spins alone, and a site's is that within a sphere whose radius is about 0.4 of its atom's shortest bond.", "A label such as Cr1 counts that element's sites, in the structure's order.", "r²SCAN can give a metal moments that are too large, or that the real one lacks, and can choose the wrong order.", "r²SCAN's large moments on Cr made several metals' volumes over 5% too large in our tests."], "caution": "Some of these results are doubtful; see the notes after them.", "values": {"magnetic_order": "antiferromagnetic", "kind_of_order_is_decided_in_this_method": true, "net_moment_μB_per_formula_unit": 0.0, "site_moments_μB": {"Cr1": [2.93, -2.93], "Cr2": [3.04, -3.04]}, "list_of_orders": [{"order": "the ground state's order (spins opposed in all of the Cr1–Cr1 pairs at 2.48 Å, all of the Cr2–Cr2 pairs at 2.64 Å, all at 2.89 Å, half of the Cr1–Cr2 pairs at 2.98 Å and all of the Cr2–Cr2 pairs at 3.28 Å)", "energy_meV_per_magnetic_atom": -157}, {"order": "spins opposed in all of the Cr1–Cr1 pairs at 2.48 Å, all of the Cr2–Cr2 pairs at 2.64 Å, none at 2.89 Å, half of the Cr1–Cr2 pairs at 2.98 Å and all of the Cr2–Cr2 pairs at 3.28 Å", "energy_meV_per_magnetic_atom": -58}, {"order": "spins opposed in half of the Cr1–Cr1 pairs at 2.48 Å, half of the Cr2–Cr2 pairs at 2.64 Å, half at 2.89 Å, half of the Cr1–Cr2 pairs at 2.98 Å and half of the Cr2–Cr2 pairs at 3.28 Å", "energy_meV_per_magnetic_atom": -36}, {"order": "spins opposed in none of the Cr1–Cr1 pairs at 2.48 Å, none of the Cr2–Cr2 pairs at 2.64 Å, none at 2.89 Å, all of the Cr1–Cr2 pairs at 2.98 Å and none of the Cr2–Cr2 pairs at 3.28 Å", "energy_meV_per_magnetic_atom": 0}]}, "structure": {"cell": {"a": 9.737, "c": 4.964}, "sites": [["Cr", "4b", 0, 0.5, 0.25], ["Cr", "16k", 0.0761, 0.2319, 0], ["Ge", "4a", 0, 0, 0.25], ["Ge", "8h", 0.1668, 0.6668, 0]], "relaxed_in": "r²SCAN", "starting_structure": "a calculated one from the Materials Project"}, "ground_state": {"method": "r²SCAN", "program": "dft", "energy_above_hull_meV_per_atom": 0}, "notes_on_the_results": {"notes": ["By their coarse meshes of k-points, the list's energies can be several meV off.", "Spins are opposed in all of the Cr1–Cr1 pairs at 2.48 Å and in all of the Cr2–Cr2 pairs at 2.64 Å.", "This is the lowest state found from 83 collinear starts. The list's distances and energies, per Cr, are from rougher runs with fewer k-points, on one structure close to the final one. With the two compared states relaxed and with the full k-points, this state lies 95 meV per Cr below the state that parallel spins led to. Some spins of a parallel start turned over by themselves, so there is no relaxed parallel state to compare with. The list leaves out further states, from −15.8 up.", "In its magnetic order, a distortion shifts atoms by up to 0.08 Å, which is averaged out in the structure that is given."]}}